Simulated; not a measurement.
{"formula": "MgB2S4O16", "space_group": "C2/c", "property": "surface energy and band edges", "of": {"face": "(2 0 -1)", "termination": "2 O, with O at 0.68 Å beneath it as cut"}, "method": {"name": "r²SCAN on a slab, with HSE06 for the band edges that are marked so", "program": "dft", "known_error": "In our tests on ten faces, ionisation energies were on average 0.4 eV off in HSE06 and 0.8 in r²SCAN, and up to 1.1 and 1.7 too low (MgO), and seven faces' affinities 0.3 and 0.4 eV off on average, and up to 0.9 and 1.2; the surface energy is untested."}, "notes": ["The band edges are the crystal's own, and leave out the face's states in the gap.", "The cut isn't flat, but goes round some atoms.", "The cut breaks 3.2 B–O (1.49 Å) and 3.2 Mg–O (2.03 Å) bonds per nm², for the two new faces together.", "The slab is bare and stoichiometric. A learned potential (PET-OMat) chose its cut and starting positions, from which r²SCAN relaxed it, with its middle held. A reconstruction may have been missed.", "The remaining notes are on the crystal's structure and ground state.", "The gap in r²SCAN is typically 20 to 30% too narrow, by our tests."], "caution": "Some of these results are doubtful; see the notes after them.", "structure": {"cell": {"a": 17.484, "b": 5.355, "c": 14.377, "beta": 126.06}, "sites": [["Mg", "4e", 0, 0.0916, 0.25], ["B", "8f", 0.2321, 0.2264, 0.1254], ["S", "8f", 0.1312, 0.0764, 0.6657], ["S", "8f", 0.1347, 0.4165, 0.906], ["O", "8f", 0.0778, 0.291, 0.6038], ["O", "8f", 0.0793, 0.3606, 0.3728], ["O", "8f", 0.0839, 0.1844, 0.8684], ["O", "8f", 0.0919, 0.0897, 0.2071], ["O", "8f", 0.1503, 0.0761, 0.0912], ["O", "8f", 0.1955, 0.4442, 0.8626], ["O", "8f", 0.2048, 0.4193, 0.0368], ["O", "8f", 0.2334, 0.1432, 0.7682]], "relaxed_in": "r²SCAN", "starting_structure": "a calculated one from the Open Quantum Materials Database", "slab": {"atoms": 138, "thickness_A": 26.2, "surface_cell": {"a": 5.36, "b": 11.93, "gamma": 103.0}}}, "values": {"surface_energy_J_per_m2": 0.4, "ionisation_energy_eV": 10.05, "electron_affinity_eV": 2.82, "ionisation_energy_hse06_eV": 10.99, "electron_affinity_hse06_eV": 2.48, "gap_at_face_eV": 6.21, "filled_surface_states_above_valence_top_eV": 1.03, "tensile_surface_stress_averaged_over_directions_N_per_m": 0.5, "outer_atoms_move_out_from_slab_middle_A": {"O": {"least": -0.43, "greatest": 0.19}}}, "ground_state": {"method": "r²SCAN", "program": "dft", "energy_above_hull_meV_per_atom": 0, "magnetic_order": "none"}, "notes_on_the_results": {"notes": ["Relaxing moves O atoms by up to 1.1 Å, so the values are of a face that has rearranged, and may no longer end as it was cut.", "The gap is wider than any in our tests, so the band edges may be off by more than in those."]}, "run_times": {"this_property": ["The learned potential PET-OMat, first guess at the structure, which DFT may not use (46 atoms): 12 s on 4 vCPUs (Intel Xeon).", "The learned potential PET-OMat, screening and relaxations of candidate slabs, 5 runs: from 14 s (at most 128 atoms) to 26 min (at most 200 atoms, 11 faces) on 16 vCPUs, summing to 45 min.", "r²SCAN relaxation in a fixed cell, 6 runs (cell with vacuum): from 32 s (46 atoms, 6 k-points, 10 steps) to 4.9 min (230 atoms, 4 k-points, 19 steps) on 16 vCPUs (AMD EPYC), summing to 12 min.", "r²SCAN single point, 12 runs: from 8 s (46 atoms, 6 k-points, cell with vacuum) to 2.4 min (230 atoms, 6 k-points, cell with vacuum) on 16 vCPUs, summing to 6.9 min.", "r²SCAN single point with band energies, 4 runs: from 9 s (46 atoms, 24 k-points, bands at 1 k-point) to 5.5 min (230 atoms, 6 k-points, bands at 14 k-points, cell with vacuum) on 16 vCPUs (AMD EPYC), summing to 8.9 min.", "r²SCAN single point with band energies (46 atoms, 16 k-points, bands at 1 k-point): 17 s on 4 vCPUs (AMD EPYC).", "HSE06 single point with band energies (46 atoms, 16 k-points, bands at 1 k-point): 31 s on 16 vCPUs (AMD EPYC).", "HSE06 single point, 3 runs (cell with vacuum): from 54 s (46 atoms, 6 k-points) to 4.1 min (138 atoms, 4 k-points) on 16 vCPUs (AMD EPYC), summing to 7.0 min.", "Together these used 22 vCPU-hours.", "These runs were for 3 cuts of its faces together."]}}